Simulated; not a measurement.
{"material": "amorphous Sb₂₉Ge₂₈Si₆S₃₇", "nominal_atomic_percent": {"Ge": 28.0, "S": 37.0, "Sb": 29.0, "Si": 6.0}, "how_its_cells_were_made": "A learned potential (a NEP) cooled 6 melts of about 100 atoms (starting temperature 1200 K) at 0.7 K/ps, under 0.3 GPa, and another, PET-MAD, annealed them. VASP, in r²SCAN+rVV10 without spin, then relaxed each glass's atoms and volume at 0 K. The melts were cooled under a load, which was chosen to bring six trial glasses near their measured densities. So fast a quench leaves more disorder than a real glass has, and the composition may really crystallise or unmix.", "cell": "Number 1 of 6. One cell's values scatter about the glass's.", "atoms_in_the_cell": {"Ge": 27, "S": 36, "Sb": 28, "Si": 6}, "structure": {"method": "A learned potential's quench, last relaxed in r²SCAN+rVV10 by our DFT code.", "cubic_cell_side_angstrom": 13.796, "positions_angstrom": {"Ge": [[12.07, 3.86, 6.55], [5.78, 10.86, 6.6], [11.73, 11.26, 6.8], [6.34, 0.6, 12.97], [12.83, 8.97, 9.44], [2.3, 5.06, 7.88], [7.95, 10.34, 3.31], [5.69, 10.69, 4.15], [9.52, 11.42, 1.58], [6.91, 6.72, 10.52], [1.74, 0.61, 2.21], [4.55, 13.14, 9.11], [6.05, 8.88, 8.01], [12.49, 10.7, 4.46], [6.59, 1.38, 4.77], [0.98, 5.74, 12.04], [0.13, 3.65, 1.05], [1.39, 6.49, 9.69], [3.45, 11.49, 1.29], [2.66, 8.58, 9.26], [1.51, 5.63, 1.55], [7.17, 7.9, 0.37], [1.08, 10.35, 4.66], [13.77, 7.58, 1.52], [2.83, 12.84, 13.11], [2.6, 12.21, 5.22], [0.93, 9.89, 8.09]], "S": [[9.51, 5.2, 3.89], [2.58, 11.51, 11.31], [10.84, 2.26, 3.9], [8.11, 2.65, 6.08], [12.16, 12.38, 2.96], [8.24, 10.18, 13.64], [6.66, 13.15, 1.14], [9.04, 10.21, 5.34], [5.07, 10.06, 0.64], [3.41, 2.05, 1.29], [0.88, 8.66, 6.14], [7.41, 2.55, 2.82], [8.01, 13.24, 4.15], [0.8, 13.57, 0.16], [10.99, 9.5, 1.25], [10.48, 13.15, 6.61], [12.96, 4.99, 4.74], [4.1, 7.75, 7.73], [2.55, 0.46, 9.64], [5.35, 6.17, 1.54], [0.1, 2.13, 2.65], [7.28, 12.31, 7.49], [5.32, 1.3, 8.04], [5.84, 5.74, 4.8], [13.05, 6.78, 9.0], [4.47, 8.78, 3.92], [11.85, 4.63, 1.39], [0.31, 3.43, 7.73], [7.81, 8.02, 2.8], [2.73, 6.05, 13.47], [6.18, 12.37, 11.81], [10.13, 7.44, 7.49], [2.52, 5.63, 3.53], [13.49, 9.28, 11.61], [3.69, 11.64, 7.18], [3.34, 3.82, 9.59]], "Sb": [[12.55, 13.02, 11.02], [2.08, 2.49, 6.22], [11.73, 8.31, 3.27], [10.02, 11.69, 11.19], [6.76, 4.71, 12.27], [4.6, 4.34, 3.14], [9.03, 5.97, 13.53], [10.82, 13.39, 13.37], [9.54, 7.28, 11.04], [6.35, 9.36, 10.61], [8.77, 0.42, 10.14], [11.45, 3.12, 11.77], [10.33, 9.65, 8.59], [7.8, 7.24, 6.67], [1.43, 9.83, 2.03], [3.62, 9.24, 11.62], [0.61, 0.07, 5.65], [4.39, 12.87, 3.38], [6.4, 5.32, 8.32], [0.04, 12.4, 8.07], [10.56, 4.95, 9.72], [3.67, 1.6, 12.68], [12.67, 7.27, 12.82], [13.02, 11.43, 0.85], [8.06, 3.56, 9.91], [0.54, 3.08, 12.23], [11.43, 1.37, 9.49], [8.9, 1.68, 12.75]], "Si": [[8.89, 3.16, 4.2], [8.69, 12.28, 5.88], [6.51, 11.45, 13.69], [5.83, 7.25, 3.32], [11.4, 4.28, 3.46], [3.39, 2.02, 8.47]]}}, "density": {"method": "The volume that VASP's r²SCAN+rVV10 gave after the learned potential's quench.", "known_error": "It was about 4% under the measured density in 32 chalcogenide glasses and films.", "g_per_cm3": 4.23}, "thermal_conductivity": {"method": "Calculated by the harmonic theory of Allen and Feldman, in r²SCAN+rVV10 without spin, by our plane-wave PAW DFT code. That relaxed the cell's atoms again at its volume, to 0.003 eV/Å, and found its force constants by perturbation theory, at 300 eV and Γ. They were interpolated to 4×4×4 wavevectors. The long-ranged forces of the Born charges are left out in this cell, and the levels there are smeared by 0.05 eV. A mode's diffusivity sums its couplings to the others by the heat flux, and we gave that sum's delta function a Gaussian's standard deviation of 0.52 meV, which is four spacings of the lower half of the modes. The modes have Bose–Einstein statistics, and the structure is frozen at every temperature. Anharmonicity, the long free paths of sound waves, any electrons' heat and a film's interfaces are left out.", "known_error": "It usually reads low, and it failed its check on changes. For about 35 chalcogenide glasses and films at room temperature, it gave a median of about 0.75 of the measured value, and 0.6 to 1.15 for eight in ten. Most bulk selenides read about 0.7, as did Ge₂Sb₂Te₅, the best-measured film, while one laboratory's films and two Te-rich glasses mostly read high. It followed the changes among bulk Ge–Ga–Se glasses, but among like tellurides it did worse than assuming none. Other temperatures are unchecked, and many such glasses soften or crystallise below 600 K.", "at_300_k_w_per_m_k": 0.167, "along_x_y_and_z_at_300_k_w_per_m_k": [0.181, 0.164, 0.155], "by_temperature_w_per_m_k": {"100 K": 0.148, "150 K": 0.158, "200 K": 0.163, "250 K": 0.165, "300 K": 0.167, "400 K": 0.168, "500 K": 0.169, "600 K": 0.169}, "notes_on_the_results": {"cautions": ["Its response to a field was very uneven, or off by over 10% by the program's estimate, so it was run again without the field."]}}, "run_times": ["r²SCAN+rVV10 relaxation, perturbation theory with a field and Allen–Feldman sums in our DFT code (97 atoms): 619 s on 16 vCPUs (AMD EPYC).", "r²SCAN+rVV10 relaxation, perturbation theory and Allen–Feldman sums in our DFT code (97 atoms): 626 s on 16 vCPUs (AMD EPYC)."]}